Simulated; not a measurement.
{"formula": "Ca2IrPd3Si4", "space_group": "P-4m2", "property": "plasma frequency and Fermi velocity", "method": {"name": "r²SCAN", "program": "The DFT code and BoltzTraP2 26.3.1", "known_error": "In our tests on 28 metals, its plasma frequencies missed the measured ones by 13% in the median and were mostly too high, most of all in the magnets Fe and FeSn, at 1.7 and 2.6 times the measured."}, "notes": ["BoltzTraP2 interpolated the bands from 765 irreducible k-points. The sums over the Fermi surface are at 300 K, without spin–orbit coupling. The plasma frequency is Drude's, unscreened. All electrons are taken to have one mean free path λ, which isn't calculated. Correlations that make electrons heavier are left out."], "values": {"plasma_frequency_eV": 4.76, "rms_fermi_velocity_1e5_m_per_s": 6.48, "resistivity_times_mean_free_path_1e-16_ohm_m2": 14.5, "lowest_plasma_frequency_eV": 3.06, "highest_plasma_frequency_eV": 5.42, "resistivity_times_mean_free_path_along_best_axis_1e-16_ohm_m2": 10.9, "resistivity_times_mean_free_path_along_worst_axis_1e-16_ohm_m2": 40.4}, "structure": {"cell": {"a": 4.078, "c": 10.294}, "sites": [["Ca", "2g", 0, 0.5, 0.2539], ["Ir", "1a", 0, 0, 0], ["Pd", "1b", 0.5, 0.5, 0], ["Pd", "2g", 0, 0.5, 0.6327], ["Si", "1c", 0.5, 0.5, 0.5], ["Si", "1d", 0, 0, 0.5], ["Si", "2g", 0, 0.5, 0.8715]], "relaxed_in": "r²SCAN", "starting_structure": "a calculated one from the Alexandria database"}, "ground_state": {"method": "r²SCAN", "program": "dft", "energy_above_hull_meV_per_atom": 55, "magnetic_order": "none"}, "notes_on_the_results": {"notes": ["The plasma frequency is 5.42 eV in the ab plane and 3.06 along c, with a root mean square of 4.76. On their own k-mesh, these sums have 0.35 states per eV and atom at the Fermi level.", "The resistivity times λ is 10.9 × 10⁻¹⁶ Ω m² in the ab plane and 40.4 along c, with a harmonic mean of 14.5."]}, "run_times": {"this_property": ["r²SCAN single point with band energies (10 atoms, 256 k-points, bands at 56 k-points): 24 s on 4 vCPUs (AMD EPYC).", "r²SCAN single point with band energies, 6 runs (10 atoms, 256 k-points): from 12 s (bands at 315 k-points) to 25 s (bands at 765 k-points) on 16 vCPUs (AMD EPYC), summing to 2.1 min.", "BoltzTraP2, band interpolation and Boltzmann transport, 4 runs (10 atoms, 6 bands): from 7 s (56 irreducible k-points) to 10 s (765 irreducible k-points) on 4 vCPUs (AMD EPYC), summing to 32 s.", "Together these used 38 vCPU-minutes."]}}